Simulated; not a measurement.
{"material": "amorphous SiO₂/largely crystalline HfO₂ with an oxide layer of 50% Sr and 50% Zr", "family": "dipole layers between amorphous silica and largely crystalline hafnia", "design": {"dopant": "Zr", "codopant": "Sr", "share": 50}, "added_cations_1e14_per_cm2": {"Sr": 3.63, "Zr": 3.63}, "method": "Learned potentials made this structure. NEP89 quenched the two films, and PET-MAD relaxed them, and then, with every mass set to 25 u, melted the middle of the stack at 5000 K, held it at 3200 K for 4.5 ps, cooled it to 1400 K in 9 ps and then to 100 K, and relaxed it. r²SCAN at 500 eV (PAW, Γ point, dipole correction) then relaxed it for up to 12 steps, towards 0.12 eV/Å. Atoms tagged 0 stayed where the potentials put them, and those tagged 2 moved as one body. The undoped stacks' and crystalline oxides' values were calculated beforehand in the DFT code, with the same PAW files. A threshold shift is the vacuum step of a blank, which is the same stack with a layer of HfO₂, less this stack's.", "check_against_measurements": "This method missed its check: for six elements, differences between mean shifts were 0.32 V off, where 0.25 was allowed and predicting no change gives 0.44. That supports a large change's direction, and not its size. The other quantities are unchecked. Measured with Sr alone, in other stacks: the most negative of five caps of unknown dose (Kirsch et al., Applied Physics Letters, 2008), whose shifts were 0.25 to 0.6 V in size (Sivasubramani et al., VLSI Symposium 2007). No measured shift was compared for Zr.", "limits": "There is no silicon channel, gate metal or fixed charge, and the layer was put at the interface by hand. The potentials have no explicit long-range electrostatics. PET-MAD's energies favour large dipoles more than r²SCAN's do, so it probably exaggerates differences between layers. The slab's free faces can set its gap. The melt's height is fixed by an assumed volume for each oxide, which the added thickness mostly repeats.", "note": "This is one small glass. Its step scatters from glass to glass by 0.6 to 1.2 V, depending on the layer, so only the mean of many is a prediction. A state's shares are as the DFT code divides it among the atoms, and another division would give other shares.", "zero_of_the_shifts": "The blank only adds HfO₂ to HfO₂, which should shift nothing, yet its vacuum step lies 0.26 ± 0.05 V from that of the stack with no layer, for an unknown cause. So the zero of these shifts is unsure by about that much, and those from the blank were mostly more negative than the measured ones.", "threshold_shift_of_all_cells_V": {"mean": -0.602, "standard_error": 0.078, "cells": 128, "mean_from_the_stack_with_no_layer": -0.338}, "r2SCAN": {"vacuum_step_hafnia_less_silica_eV": 0.268, "slab_gap_eV": 3.355, "highest_filled_state_shares": {"O": 0.95, "Si": 0.0, "Hf": 0.04, "Sr": 0.0, "Zr": 0.01}, "lowest_empty_state_shares": {"O": 0.6, "Si": 0.34, "Hf": 0.0, "Sr": 0.01, "Zr": 0.05}, "threshold_shift_V": -1.234, "largest_force_left_eV_per_angstrom": 0.097, "dopants": {"Sr": {"effective_coordination_number": 5.56, "oxygen_bond_angstrom": 2.566, "share_of_its_oxygens_on_Si": 0.55, "share_of_its_oxygens_on_Hf": 0.6}, "Zr": {"effective_coordination_number": 5.05, "oxygen_bond_angstrom": 2.076, "share_of_its_oxygens_on_Si": 0.24, "share_of_its_oxygens_on_Hf": 0.76}}, "Si_O_Si_bridges": 41, "oxygens_on_one_Si": 14, "O_O_bonds": 0}, "HSE06_on_that_structure": {"vacuum_step_hafnia_less_silica_eV": 0.182, "slab_gap_eV": 4.288}, "structure_from_the_learned_potentials": {"cell_angstrom": [10.5, 10.5, 29.0], "elements": "O Si Si Si O O O Si O O O O O O O Si O O Si Si O O Si O O Si O O Si O Si O Si O Si O O O Si O O O O O Si Si O O O Si O O O O Si O O Si O O O O O Si O Si O Si Si Si O O O O Hf O O O Hf Hf O Hf O Hf Hf O O Hf O O O O Hf O O O O Hf Hf O O O Hf O O Hf O O O O Hf O Hf Hf O O Hf Hf Hf O O O O O O O O O Hf O O Hf Hf Hf Hf O O O O Hf O O O O Sr O O Zr O Sr Zr O O Sr O O Sr O O O Zr O Zr O", "tags": "00010101100101010011101101110001011110000001000010010101011110101100010112121211111222221212111212222222112122211212121121221211112122121122211111111111111111111111", "positions_angstrom": [[7.743, 0.365, 5.464], [9.655, 6.299, 8.082], [7.18, 1.645, 6.339], [0.196, 6.628, 10.774], [1.966, 5.513, 5.666], [2.794, 3.786, 9.686], [10.245, 7.582, 7.297], [2.204, 9.095, 10.192], [2.382, 9.524, 13.972], [6.762, 8.245, 5.269], [7.498, 1.3, 7.917], [8.612, 9.133, 11.853], [8.402, 5.485, 7.432], [5.24, 2.033, 13.213], [0.429, 5.288, 8.004], [8.481, 0.052, 11.079], [3.124, 0.401, 6.69], [3.268, 7.054, 7.428], [0.88, 9.303, 16.881], [1.662, 3.818, 10.832], [6.1, 7.858, 10.845], [9.973, 4.476, 5.712], [4.572, 7.291, 10.938], [4.238, 6.499, 12.249], [5.882, 6.712, 7.257], [1.278, 3.104, 13.731], [1.136, 7.902, 10.499], [7.232, 10.332, 10.054], [1.796, 0.036, 7.56], [5.55, 1.588, 6.139], [4.544, 6.226, 8.015], [0.605, 7.912, 16.111], [3.195, 3.532, 8.107], [9.392, 6.666, 9.662], [5.587, 2.043, 14.768], [5.947, 0.532, 15.246], [10.273, 2.806, 13.187], [1.057, 1.199, 8.454], [6.973, 10.341, 8.466], [4.412, 6.795, 5.13], [4.245, 4.676, 7.632], [9.366, 8.758, 5.278], [4.045, 2.17, 8.215], [9.737, 0.38, 10.129], [7.913, 9.271, 5.858], [8.308, 4.665, 6.035], [7.144, 5.593, 5.231], [2.264, 9.379, 8.606], [0.691, 2.54, 10.628], [2.872, 6.86, 5.85], [5.365, 10.351, 8.108], [4.498, 6.372, 9.595], [7.734, 9.245, 7.507], [3.634, 8.668, 10.805], [6.051, 6.814, 5.645], [6.704, 3.154, 15.312], [7.751, 3.126, 6.009], [9.417, 1.446, 13.468], [0.932, 5.233, 10.665], [0.858, 0.072, 15.884], [0.896, 7.842, 20.246], [1.903, 3.441, 7.094], [8.791, 1.542, 14.915], [0.908, 4.65, 6.572], [2.128, 3.744, 12.419], [1.414, 0.211, 14.341], [0.64, 10.018, 6.589], [0.274, 8.526, 6.098], [4.538, 0.976, 7.257], [0.693, 1.055, 10.024], [1.712, 7.989, 5.46], [8.371, 1.176, 12.236], [7.291, 6.856, 13.222], [2.179, 5.851, 22.049], [10.459, 2.379, 19.471], [10.152, 2.356, 21.842], [9.013, 6.797, 19.218], [2.18, 9.351, 22.052], [7.158, 5.771, 19.134], [6.951, 6.851, 15.251], [3.492, 4.081, 20.456], [0.353, 5.926, 19.639], [2.044, 2.616, 18.502], [3.646, 9.35, 23.449], [6.31, 0.607, 22.347], [7.426, 2.358, 22.05], [4.898, 5.856, 21.865], [6.31, 7.605, 22.348], [7.283, 6.755, 17.332], [4.941, 0.604, 23.822], [3.305, 4.814, 16.756], [7.756, 4.107, 23.866], [9.246, 9.593, 19.761], [7.481, 1.308, 17.487], [0.775, 4.077, 20.27], [7.423, 9.356, 22.052], [0.071, 5.515, 17.623], [3.646, 2.35, 23.449], [8.903, 2.355, 23.43], [10.195, 7.605, 23.797], [7.754, 0.608, 23.865], [10.151, 5.854, 21.842], [3.645, 5.85, 23.447], [4.898, 9.356, 21.866], [7.538, 9.328, 18.827], [2.28, 9.377, 19.677], [2.498, 7.6, 23.866], [5.173, 9.331, 17.754], [2.498, 4.1, 23.865], [4.941, 7.602, 23.822], [1.066, 0.6, 22.33], [5.156, 5.679, 18.39], [9.321, 7.127, 17.065], [1.066, 4.1, 22.327], [6.27, 0.681, 20.273], [2.497, 0.6, 23.87], [5.227, 4.061, 16.828], [8.903, 5.854, 23.43], [3.939, 5.892, 19.935], [6.41, 4.191, 20.274], [10.196, 4.102, 23.798], [8.31, 8.69, 15.906], [10.193, 0.605, 23.798], [4.941, 4.104, 23.824], [6.282, 7.402, 20.219], [4.899, 2.357, 21.866], [3.714, 0.225, 19.854], [2.27, 9.232, 17.684], [5.539, 9.327, 19.677], [8.927, 6.204, 15.378], [2.18, 2.349, 22.052], [8.377, 2.709, 16.499], [1.065, 7.601, 22.328], [8.902, 9.354, 23.43], [3.648, 2.301, 19.706], [7.425, 5.856, 22.05], [5.105, 2.628, 18.452], [2.227, 5.947, 18.887], [7.756, 7.605, 23.864], [6.31, 4.106, 22.348], [10.151, 9.355, 21.842], [3.76, 8.018, 19.795], [8.913, 0.991, 19.74], [4.335, 2.717, 15.585], [9.983, 8.182, 14.006], [10.193, 9.261, 18.025], [1.309, 4.015, 15.029], [7.867, 7.337, 11.518], [0.921, 0.445, 20.155], [3.862, 7.385, 16.852], [1.537, 4.123, 17.098], [1.724, 0.039, 10.802], [10.485, 0.172, 13.455], [4.407, 4.447, 13.423], [8.816, 3.534, 19.59], [10.21, 2.756, 17.408], [4.688, 9.835, 13.436], [5.711, 8.423, 15.317], [5.469, 5.565, 15.414], [7.225, 4.055, 17.688], [6.777, 9.812, 16.667], [9.846, 6.714, 12.105], [7.145, 2.408, 19.414], [2.01, 1.685, 14.05]]}, "structure_after_r2SCAN": {"cell_angstrom": [10.5, 10.5, 29.0], "elements": "O Si Si Si O O O Si O O O O O O O Si O O Si Si O O Si O O Si O O Si O Si O Si O Si O O O Si O O O O O Si Si O O O Si O O O O Si O O Si O O O O O Si O Si O Si Si Si O O O O Hf O O O Hf Hf O Hf O Hf Hf O O Hf O O O O Hf O O O O Hf Hf O O O Hf O O Hf O O O O Hf O Hf Hf O O Hf Hf Hf O O O O O O O O O Hf O O Hf Hf Hf Hf O O O O Hf O O O O Sr O O Zr O Sr Zr O O Sr O O Sr O O O Zr O Zr O", "tags": "00010101100101010011101101110001011110000001000010010101011110101100010112121211111222221212111212222222112122211212121121221211112122121122211111111111111111111111", "positions_angstrom": [[7.743, 0.365, 5.464], [9.655, 6.299, 8.082], [7.18, 1.645, 6.339], [0.201, 6.662, 10.771], [1.966, 5.513, 5.666], [2.785, 3.809, 9.668], [10.245, 7.582, 7.297], [2.233, 9.112, 10.198], [2.327, 9.653, 13.987], [6.762, 8.245, 5.269], [7.498, 1.3, 7.917], [8.625, 9.199, 11.871], [8.402, 5.485, 7.432], [5.174, 2.22, 13.312], [0.429, 5.288, 8.004], [8.486, 0.11, 11.1], [3.124, 0.401, 6.69], [3.268, 7.054, 7.428], [0.883, 9.527, 16.911], [1.66, 3.857, 10.823], [6.16, 7.854, 10.719], [9.973, 4.476, 5.712], [4.627, 7.331, 10.911], [4.304, 6.565, 12.237], [5.882, 6.712, 7.257], [1.248, 3.23, 13.72], [1.165, 7.92, 10.504], [7.248, 10.37, 10.05], [1.796, 0.036, 7.56], [5.55, 1.588, 6.139], [4.544, 6.226, 8.015], [0.63, 8.128, 16.149], [3.195, 3.532, 8.107], [9.412, 6.698, 9.646], [5.563, 2.26, 14.858], [5.942, 0.764, 15.337], [10.246, 2.93, 13.168], [1.057, 1.199, 8.454], [6.973, 10.341, 8.466], [4.412, 6.795, 5.13], [4.245, 4.676, 7.632], [9.366, 8.758, 5.278], [4.045, 2.17, 8.215], [9.745, 0.423, 10.148], [7.913, 9.271, 5.858], [8.308, 4.665, 6.035], [7.144, 5.593, 5.231], [2.264, 9.379, 8.606], [0.711, 2.562, 10.626], [2.872, 6.86, 5.85], [5.365, 10.351, 8.108], [4.474, 6.383, 9.588], [7.734, 9.245, 7.507], [3.676, 8.699, 10.773], [6.051, 6.814, 5.645], [6.677, 3.381, 15.358], [7.751, 3.126, 6.009], [9.374, 1.58, 13.48], [0.91, 5.257, 10.627], [0.845, 0.29, 15.903], [0.91, 8.103, 20.253], [1.903, 3.441, 7.094], [8.735, 1.752, 14.913], [0.908, 4.65, 6.572], [2.111, 3.842, 12.403], [1.374, 0.357, 14.353], [0.64, 10.018, 6.589], [0.274, 8.526, 6.098], [4.538, 0.976, 7.257], [0.709, 1.074, 10.035], [1.712, 7.989, 5.46], [8.345, 1.263, 12.23], [7.273, 7.037, 13.25], [2.192, 6.114, 22.06], [10.468, 2.641, 19.485], [10.165, 2.619, 21.854], [9.036, 7.004, 19.215], [2.193, 9.615, 22.063], [7.175, 6.025, 19.157], [6.947, 7.088, 15.289], [3.494, 4.345, 20.498], [0.391, 6.177, 19.647], [2.072, 2.881, 18.53], [3.659, 9.613, 23.46], [6.323, 0.87, 22.358], [7.438, 2.621, 22.061], [4.91, 6.119, 21.876], [6.323, 7.868, 22.359], [7.289, 7.014, 17.351], [4.954, 0.867, 23.833], [3.293, 5.073, 16.707], [7.769, 4.37, 23.877], [9.292, 9.868, 19.8], [7.518, 1.557, 17.521], [0.788, 4.335, 20.277], [7.436, 9.62, 22.064], [0.116, 5.754, 17.622], [3.658, 2.613, 23.46], [8.915, 2.618, 23.441], [10.208, 7.869, 23.808], [7.767, 0.871, 23.876], [10.164, 6.118, 21.853], [3.658, 6.113, 23.458], [4.91, 9.619, 21.877], [7.574, 9.58, 18.86], [2.302, 9.635, 19.694], [2.51, 7.863, 23.877], [5.207, 9.583, 17.778], [2.511, 4.364, 23.876], [4.954, 7.865, 23.834], [1.079, 0.864, 22.341], [5.154, 5.913, 18.398], [9.334, 7.355, 17.09], [1.079, 4.363, 22.339], [6.279, 0.94, 20.285], [2.51, 0.863, 23.881], [5.228, 4.302, 16.889], [8.915, 6.117, 23.441], [3.959, 6.146, 19.96], [6.422, 4.458, 20.288], [10.209, 4.365, 23.809], [8.343, 8.924, 15.911], [10.206, 0.868, 23.809], [4.954, 4.367, 23.835], [6.299, 7.646, 20.223], [4.911, 2.62, 21.878], [3.719, 0.488, 19.876], [2.284, 9.491, 17.697], [5.562, 9.583, 19.696], [8.935, 6.431, 15.397], [2.193, 2.612, 22.063], [8.38, 2.953, 16.515], [1.078, 7.864, 22.339], [8.914, 9.618, 23.441], [3.678, 2.566, 19.758], [7.438, 6.119, 22.062], [5.127, 2.89, 18.499], [2.261, 6.196, 18.898], [7.769, 7.868, 23.875], [6.323, 4.369, 22.359], [10.164, 9.618, 21.854], [3.776, 8.275, 19.809], [8.925, 1.253, 19.767], [4.314, 2.925, 15.684], [10.048, 8.27, 14.014], [10.195, 9.501, 18.041], [1.329, 4.18, 14.988], [7.881, 7.389, 11.548], [0.908, 0.678, 20.157], [3.857, 7.62, 16.881], [1.552, 4.341, 17.106], [1.746, 0.057, 10.798], [10.44, 0.307, 13.482], [4.247, 4.641, 13.625], [8.832, 3.789, 19.591], [10.218, 2.997, 17.406], [4.676, 10.093, 13.569], [5.729, 8.66, 15.35], [5.481, 5.802, 15.462], [7.252, 4.3, 17.701], [6.838, 10.052, 16.726], [9.859, 6.76, 12.106], [7.167, 2.657, 19.439], [1.989, 1.817, 14.028]]}, "run_times": ["melt and quench of 2 cells with the learned potential PET-MAD, 64 runs (164 atoms): 3,184 to 4,962 s each on 4 vCPUs (AMD EPYC, Intel Xeon).", "r²SCAN relaxation, 128 runs (164 atoms): 120 to 1,260 s each on 16 vCPUs (AMD EPYC, Intel Xeon).", "HSE06 single point, 4 runs (164 atoms): 461 to 1,024 s each on 16 vCPUs (AMD EPYC, Intel Xeon)."]}